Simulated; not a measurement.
{"formula": "Y2NiZn7", "space_group": "P-4m2", "property": "optical response and colour of a metal", "method": {"name": "r²SCAN", "program": "dft", "known_error": "In our tests on 21 metals, its reflectance near 633 nm missed the measured one by 4 percentage points in the median, but by 19 to 28 in copper, TiN and AuAl₂, and in an earlier test by 38 in VN."}, "notes": ["The spectrum is that of independent particles, without local fields or spin–orbit coupling. The free electrons' damping isn't calculated, but taken as 0.1 eV. The transitions between bands are smeared by 0.1 eV, and their lifetimes, which would smooth peaks and dips, are left out.", "A reflectance is a flat surface's at normal incidence, and the colour is that of its mirror reflection in daylight. They and ε are means over polarisations. The film is free-standing and has that mean ε, and the sunlight is AM1.5G. The sphere is far smaller than the wavelength, and a value for a range is a mean over photon energy. The dip is the lowest clear local minimum from 390 to 750 nm, and its place is only rough.", "The lowest plasmon is taken as the first energy at which ε₁ rises through zero with an ε₂ under 2, or under 5 if that zero is sharp. The strongest peak of energy loss can lie far higher. Over 8 eV ε₁ often grazes zero, so the plasmon can be many eV wide, and another zero could have counted. Its energy hasn't been tested against measurement."], "values": {"unscreened_plasma_energy_of_free_electrons_eV": 5.55, "least_unscreened_plasma_energy_over_polarisations_eV": 4.4, "polarisation_of_plasmon_and_onset": "across c", "lowest_plasmon_eV": 13.23, "interband_onset_eV": null, "reflectance_percent": {"450 nm": 47, "550 nm": 61, "633 nm": 68, "650 nm": 69}, "permittivity_at_633_nm": {"ε1": -10, "ε2": 10}, "dip_in_reflectance": {"wavelength_nm": 400, "reflectance_percent": 37}, "interband_ε2": {"0.5 eV": 99, "0.75 eV": 49, "1 eV": 32, "1.25 eV": 21, "1.5 eV": 12, "2 eV": 9.8, "3 eV": 6.9, "5 eV": 7.5}, "plasmonic_quality_−ε1/ε2_at_633_nm": 0.99, "colour_CIELAB": {"L*": 83, "a*": 1, "b*": 14, "C*": 14}, "sunlight_absorbed_by_an_opaque_piece_percent": 29, "daylight_through_a_10_nm_film_percent": 40, "width_of_hyperbolic_range_eV": 0.0, "absorption_of_a_small_sphere_in_water_um2_per_um3": {"400 to 700 nm": 29, "700 to 1350 nm": 3.6}, "mean_interband_ε2_from_800_to_2500_nm": 37}, "structure": {"cell": {"a": 4.047, "c": 10.498}, "sites": [["Y", "2g", 0, 0.5, 0.2429], ["Ni", "1a", 0, 0, 0], ["Zn", "1b", 0.5, 0.5, 0], ["Zn", "1c", 0.5, 0.5, 0.5], ["Zn", "1d", 0, 0, 0.5], ["Zn", "2g", 0, 0.5, 0.6392], ["Zn", "2g", 0, 0.5, 0.8705]], "relaxed_in": "r²SCAN", "starting_structure": "a calculated one from the Alexandria database"}, "ground_state": {"method": "r²SCAN", "program": "dft", "energy_above_hull_meV_per_atom": 65, "magnetic_order": "none"}, "notes_on_the_results": {"notes": ["The free electrons' plasma energy is 5.55 eV (6.0 across c and 4.4 along c). The plasmon is given for light polarised across c, where the crystal conducts best. That polarisation's ε₁ first rises through zero at 3.08 eV, but with an ε₂ of 7.0 that is too damped to count as a plasmon. The lowest zero that is sharp, or has little loss, is the plasmon at 13.23 eV.", "Up to 8 eV, the mean ε₂ of the transitions between bands has a local peak of 11 at 4.0 eV. For light polarised across c, the ε₂ of the transitions between bands is already over 1 at 0.3 eV, the lowest energy that is looked at, so no onset is given. A clear window, in which it stays under 1 just above the plasmon, is looked for only where the plasmon lies under 5 eV.", "At 633 nm, depending on the polarisation, it reflects 70% across c and 64% along c, a contrast of 6 points.", "Between 0.5 and 5 eV, a small sphere of it in water absorbs with its most prominent peak at 2.88 eV, where its cross-section for each volume is 42 μm² per μm³ and ε is −2.1 + 6.5i for the polarisation that absorbs most. By 5 eV that cross-section has risen further, to 71. The sphere's plasmon needs ε₁ near −3.5 and a small ε₂.", "From 3.79 eV to 4.10 eV, ε₁ is negative for one polarisation and positive for another, and that is the widest of several such stretches. But to count as hyperbolic it has to be larger in size than ε₂ in both, and no such range is 0.05 eV wide. Within that stretch it comes nearest at 3.94 eV, where ε is −1.4 + 10i across c and 1.4 + 11i along c."]}, "run_times": {"this_property": ["r²SCAN single point with independent-particle optics (10 atoms, 384 k-points, 192-point k-mesh for the optics, 133 bands, k·p interpolation between the k-points): 86 s on 4 vCPUs (AMD EPYC)."]}}